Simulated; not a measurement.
{"material": "amorphous As₂₇Se₄₃S₃₀", "family": "selector and phase-change alloys", "design": {"base": "Se", "second": "As", "second_percent": 27, "third": "S", "third_percent": 30, "fourth": null, "fourth_percent": 0}, "nominal_atomic_percent": {"As": 27.0, "S": 30.0, "Se": 43.0}, "method": "One cell of this glass, which learned potentials quenched from the melt and DFT then relaxed. One cell's values scatter about the glass's. The melts were cooled under a load, which was chosen to bring six trial glasses near their measured densities. So fast a quench leaves more disorder than a real glass has, and the composition may really crystallise or unmix. VASP then calculated the cells in r²SCAN+rVV10 at one k-point, without spin. A cell counts as relaxed if no force is over 0.15 eV/Å. A learned potential proposes how the ions follow a strain or a field, and directions in which it slides are pinned. That can leave one cell's modulus a fifth too high. The moduli are Voigt's averages, an upper bound. Neighbours are counted within 0.4 Å of the sum of their covalent radii but not across four-membered rings, and their means are over the atoms. The mean bond length averages each kind of bond's median. The formation energy is from the elements' crystals and molecules, whose runs had their own cutoff and k-meshes, with no correction. The electrons' responses are plain r²SCAN's. The spectrum is of independent electrons on a finer mesh, with the empty bands raised by HSE06's shift. Tauc's line is fitted where α is 100,000 to 400,000 per cm. The index is at 1550 nm, from that spectrum alone. The index leaves out the defects' absorption, below the Tauc gap or under 0.25 eV in r²SCAN. A nearly gapless cell's index can be a fifth from the others'.", "check_against_measurements": {"summary": "Against measurements on chalcogenide films and glasses, this method's mean error, and its root-mean-square error in a change, were: density 3% low and 4% (32 cases, and 1 with no value); Young's modulus 14% low and 20% (32 cases); index 7% high and 11% (18 cases); dielectric constant κ 4% high and 24% (8 cases, and 2 with no value); Tauc gap 22% low and 29% (27 cases). Over amorphous materials of all sorts, they were 1% high and 2% for 50 bond lengths, and 1% high and 13% for 53 coordination numbers. Between like materials the Tauc gap did no better than predicting no change. There were too few cases to judge dielectric constant κ. No formation energy or thermal conductivity was compared.", "properties": {"density": {"bar": "met", "least_change_taken_as_resolved": "10%"}, "Young's modulus": {"bar": "missed, with an error in a change of 20%, against a bar of 13% and 44% for predicting no change", "least_change_taken_as_resolved": "22%"}, "refractive index": {"bar": "missed, with an error in a change of 11%, against a bar of 3.5% and 22% for predicting no change", "least_change_taken_as_resolved": "13%"}, "mean bond length": {"bar": "missed, with an error in a change of 2.7% among films, against a bar of 2% and 22% for predicting no change", "least_change_taken_as_resolved": "4%"}, "mean coordination number": {"bar": "missed, with an error in a change of 13% (15% among films), against a bar of 10% and 69% for predicting no change", "least_change_taken_as_resolved": "17%"}}, "failed": {"Tauc gap, between like materials": "an error in a change of 29%, against a bar of 9% and 24% for predicting no change"}}, "atoms_in_the_cell": {"As": 26, "S": 29, "Se": 42}, "density_g_per_cm3": 3.725, "youngs_modulus_gpa": 10.994, "mean_coordination": 2.268, "mean_bond_length_angstrom": 2.33, "formation_energy_ev_per_atom": -0.001, "static_dielectric_constant": 8.272, "refractive_index": 2.576, "tauc_gap_ev": 1.676, "bulk_modulus_gpa": 10.43, "shear_modulus_gpa": 4.151, "electronic_dielectric_constant": 6.451, "hse06_gap_between_levels_at_gamma_ev": 2.141, "failures": [], "structure_from_the_learned_potential": {"cubic_cell_side_angstrom": 13.928, "positions_angstrom": {"As": [[3.521, 0.625, 7.645], [6.058, 7.781, 9.804], [7.56, 8.79, 0.31], [0.689, 1.088, 13.865], [10.257, 3.508, 9.074], [0.339, 4.019, 10.81], [9.4, 5.805, 0.81], [10.838, 11.226, 10.62], [1.797, 4.86, 3.962], [3.54, 2.993, 0.337], [9.529, 0.445, 6.217], [3.789, 5.186, 9.434], [12.915, 0.853, 7.097], [6.677, 1.265, 8.404], [7.491, 10.399, 8.357], [0.381, 0.781, 10.869], [6.074, 11.289, 11.977], [8.524, 13.133, 13.059], [9.597, 9.83, 5.852], [10.063, 6.528, 11.28], [13.163, 2.915, 3.358], [11.895, 5.25, 8.205], [10.052, 4.272, 5.105], [13.743, 9.47, 10.489], [7.67, 2.646, 11.883], [1.31, 9.908, 3.499]], "S": [[8.997, 0.919, 0.52], [6.506, 12.519, 13.864], [9.701, 8.043, 0.398], [3.055, 7.703, 5.435], [5.342, 6.29, 8.236], [7.968, 0.493, 11.241], [7.742, 9.723, 12.159], [1.989, 2.49, 10.68], [0.282, 8.096, 2.587], [12.739, 2.372, 11.228], [2.836, 10.2, 1.818], [2.572, 2.728, 3.986], [0.324, 0.033, 8.685], [4.899, 4.778, 11.385], [6.682, 5.281, 4.968], [11.064, 5.817, 2.432], [13.828, 4.233, 5.071], [10.402, 12.578, 5.065], [0.029, 8.702, 0.595], [2.369, 8.603, 7.122], [12.016, 6.513, 10.087], [6.561, 7.069, 4.04], [13.366, 11.168, 2.93], [4.009, 12.621, 6.6], [1.297, 3.194, 0.577], [1.32, 11.227, 10.583], [13.017, 8.967, 5.967], [10.943, 0.007, 7.95], [11.871, 7.562, 5.083]], "Se": [[2.819, 7.204, 10.47], [4.327, 2.828, 2.678], [12.392, 10.674, 8.889], [3.177, 5.525, 5.842], [8.361, 11.105, 2.639], [7.249, 10.067, 5.975], [7.306, 2.301, 0.348], [0.063, 4.112, 8.417], [5.337, 2.615, 11.183], [11.649, 13.386, 11.536], [9.669, 13.092, 3.064], [5.133, 2.274, 6.855], [3.656, 0.672, 13.639], [13.699, 13.214, 3.628], [4.96, 12.758, 3.196], [0.332, 7.872, 7.515], [11.956, 9.79, 12.174], [5.745, 5.532, 0.996], [9.798, 9.49, 3.45], [8.908, 3.345, 7.093], [8.037, 3.928, 3.832], [2.14, 13.736, 1.322], [12.754, 4.628, 1.678], [10.977, 2.268, 4.103], [4.725, 10.427, 2.914], [12.356, 12.654, 13.698], [9.98, 7.421, 6.305], [4.847, 6.954, 2.596], [2.494, 6.512, 12.73], [8.716, 5.197, 9.821], [4.974, 13.763, 9.429], [3.129, 13.049, 4.623], [0.125, 12.913, 5.959], [2.359, 11.25, 12.53], [12.396, 0.835, 0.843], [4.259, 9.831, 12.678], [0.239, 6.914, 13.275], [10.708, 4.876, 12.93], [6.467, 6.925, 13.142], [8.265, 8.125, 8.829], [5.22, 9.882, 8.93], [7.509, 13.369, 7.062]]}}, "structure_relaxed_by_dft": {"cubic_cell_side_angstrom": 14.03, "positions_angstrom": {"As": [[3.774, 0.53, 7.715], [6.135, 7.762, 9.859], [7.463, 8.921, 0.24], [0.614, 0.999, 0.027], [10.128, 3.717, 8.989], [0.025, 3.94, 10.886], [9.568, 6.054, 0.763], [11.05, 11.061, 10.894], [1.474, 4.596, 4.156], [3.342, 3.133, 0.407], [9.999, 0.54, 6.476], [3.872, 5.15, 9.667], [13.159, 0.495, 7.312], [6.958, 1.309, 8.263], [7.49, 10.478, 8.348], [0.361, 0.7, 11.026], [6.047, 11.433, 12.02], [8.598, 13.159, 13.217], [9.652, 10.139, 5.86], [10.111, 6.726, 11.348], [12.778, 2.947, 3.208], [11.822, 5.417, 8.2], [10.002, 4.698, 5.105], [13.972, 9.32, 10.656], [7.597, 2.296, 11.503], [1.547, 9.926, 3.565]], "S": [[8.996, 1.064, 0.329], [6.485, 12.683, 13.895], [9.654, 8.299, 0.371], [2.969, 7.325, 5.574], [5.355, 6.224, 8.354], [8.199, 0.112, 11.191], [7.709, 9.861, 12.202], [1.788, 2.564, 10.776], [0.598, 8.018, 2.733], [12.661, 2.143, 11.218], [2.904, 10.347, 1.795], [2.283, 2.485, 3.946], [0.487, 13.802, 8.919], [5.032, 4.599, 11.546], [6.577, 6.011, 5.034], [11.195, 6.229, 2.418], [13.574, 3.834, 5.151], [10.731, 13.053, 4.924], [0.132, 8.599, 0.788], [2.44, 8.337, 7.241], [12.009, 6.646, 10.095], [6.254, 7.627, 3.873], [13.618, 11.085, 3.104], [4.361, 12.688, 6.615], [1.125, 3.185, 0.653], [1.377, 11.133, 10.749], [13.278, 9.189, 6.005], [11.249, 13.526, 8.088], [12.078, 7.852, 5.092]], "Se": [[3.011, 7.26, 10.653], [4.08, 2.881, 2.781], [12.559, 10.519, 9.107], [2.892, 5.148, 6.028], [8.419, 11.507, 2.716], [7.274, 10.126, 5.958], [7.229, 2.254, 13.898], [13.841, 4.121, 8.477], [5.159, 2.399, 11.079], [11.809, 13.237, 11.828], [9.698, 13.556, 3.067], [5.26, 2.246, 6.838], [3.656, 0.818, 13.73], [0.004, 13.12, 3.804], [5.016, 12.902, 3.119], [0.283, 8.04, 7.646], [12.254, 9.626, 12.395], [5.896, 5.622, 1.046], [9.898, 9.901, 3.436], [8.738, 3.761, 6.99], [7.954, 4.714, 3.841], [2.23, 13.863, 1.303], [12.839, 4.948, 1.773], [10.468, 2.738, 3.711], [4.833, 10.553, 2.807], [12.649, 12.426, 13.923], [10.176, 7.77, 6.311], [4.648, 7.013, 2.429], [2.81, 6.751, 12.95], [8.667, 5.273, 10.094], [5.385, 13.802, 9.392], [3.31, 13.113, 4.701], [0.417, 12.8, 6.126], [2.336, 11.222, 12.72], [12.561, 0.412, 1.128], [4.32, 9.934, 12.811], [0.504, 6.873, 13.517], [11.033, 5.255, 13.036], [6.481, 6.963, 13.213], [8.299, 8.221, 8.849], [5.259, 9.856, 8.993], [7.852, 13.61, 6.847]]}}, "run_times": ["melt and quench on a learned NEP in LAMMPS, and an anneal on PET-MAD-S 1.6, 6 runs (97 to 103 atoms): 760 to 1,125 s each on 4 vCPUs (AMD EPYC, Intel Xeon).", "r²SCAN+rVV10 relaxation in VASP, 6 runs (97 to 103 atoms): 479 to 1,387 s each on 16 vCPUs (AMD EPYC, Intel Xeon).", "r²SCAN response to a field in VASP, 2 runs (97 atoms): 937 to 2,087 s each on 16 vCPUs (AMD EPYC, Intel Xeon).", "r²SCAN+rVV10 force constants in VASP, 2 runs (97 atoms): 400 to 455 s each on 16 vCPUs (AMD EPYC, Intel Xeon).", "r²SCAN+rVV10 elastic constants in VASP, 6 runs (97 to 103 atoms): 1,012 to 1,489 s each on 16 vCPUs (AMD EPYC, Intel Xeon).", "HSE06 levels in VASP, 4 runs (97 to 103 atoms): 160 to 1,809 s each on 16 vCPUs (AMD EPYC, Intel Xeon).", "r²SCAN optical spectrum in VASP, 4 runs (97 to 103 atoms): 359 to 665 s each on 16 vCPUs (AMD EPYC, Intel Xeon).", "r²SCAN response to a field in VASP, with no result, 2 runs: 175 to 208 s each on 16 vCPUs (AMD EPYC, Intel Xeon)."]}